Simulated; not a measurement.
{"formula": "La3Co7Zn2", "space_group": "R-3m", "property": "altermagnetism and spin splitting", "method": {"name": "r²SCAN", "program": "dft", "known_error": "Its classing of a given order agreed with a second analysis for all 137 antiferromagnets in our tests, so it is as sure as the calculated order and structure."}, "notes": ["The remaining notes are on the crystal's structure and ground state.", "r²SCAN puts the magnetic metals Cr, Fe and Co too low in energy beside many of their compounds, so one that has been made can seem unstable, most of all where that element is among its competing phases.", "r²SCAN can give a metal moments that are too large, or that the real one lacks, and can choose the wrong order."], "caution": "The crystal's structure or ground state is in some doubt; see the notes after the results.", "structure": {"cell": {"a": 5.073, "c": 26.55}, "sites": [["La", "3a", 0, 0, 0], ["La", "6c", 0, 0, 0.1395], ["Co", "3b", 0, 0, 0.5], ["Co", "18h", 0.1643, 0.8357, 0.4129], ["Zn", "6c", 0, 0, 0.3321]], "relaxed_in": "r²SCAN", "starting_structure": "a calculated one from the Alexandria database"}, "values": {"is_altermagnet": false, "largest_spin_moment_within_a_sphere_μB": 1.74}, "ground_state": {"method": "r²SCAN", "program": "dft", "energy_above_hull_meV_per_atom": 108, "magnetic_order": "antiferromagnetic"}, "notes_on_the_results": {"notes": ["In the calculated order, spins are parallel out to 2.57 Å, and opposed in half of the Co1–Co2 pairs at 2.73 Å. An element's sites are numbered as they come in the structure. The real crystal's pattern can be another.", "It isn't an altermagnet, since a translation takes one spin's atoms to the other's, which makes the two spins' bands the same at every k-point. None of the orders that were searched is one.", "The remaining notes are on the crystal's structure and ground state.", "In its magnetic order, a distortion shifts atoms by up to 0.04 Å, which is averaged out in the structure that is given."]}}